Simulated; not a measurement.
{"formula": "Cr9FeB6", "space_group": "I4/m", "property": "relaxed structure and formation energy", "method": {"name": "r²SCAN", "program": "dft", "known_error": "On magnetic metals in our tests, it missed measured formation enthalpies by 0.08 eV per atom and volumes by 2% on average. Its competing phases and elements may have used any of our builds. Put on one zero, their energies agreed within 0.13 meV per atom in nine of ten, but about one magnetic run in fifty ended in another state."}, "notes": ["A learned potential took the relaxation's first steps, and DFT finished it. No distortion of lower symmetry was looked for, except any that an order of spins or orbitals brings, so the crystal may be unstable against one.", "The hull is built from a list of measured and predicted phases of these elements, in the same method. Most of those were relaxed by a learned potential and then loosely by DFT, which in a few left the potential's cell as it was.", "In our tests the cohesive energies of 22 transition metals missed by 0.4 eV per atom on average, and a compound carries its elements' errors in proportion.", "The states at the Fermi level are averaged over about 0.1 eV.", "A label such as Cr1 counts that element's sites, in the structure's order.", "The formation energy is relative to antiferromagnetic bcc Cr, ferromagnetic bcc Fe and α-rhombohedral B.", "Our list of phases has no other structure of this formula, so none was compared.", "The relaxed crystal is itself among the listed phases, one from the Materials Project.", "r²SCAN puts the magnetic metals Cr, Fe and Co too low in energy beside many of their compounds, so one that has been made can seem unstable, most of all where that element is among its competing phases. In our tests, the formation energies of CoSb, Co₂P, Zr₂Co, HfCo₂, FeGe, FeSi and Cr₃Si lay about 0.1 to 0.2 eV per atom above measured ones, but those of Pt's alloys with Cr or Fe (CrPt₃, FePt, FePt₃ and Fe₃Pt) lay about as far below.", "r²SCAN can give a metal moments that are too large, or that the real one lacks, and can choose the wrong order."], "structure": {"cell": {"a": 5.4, "c": 9.994}, "sites": [["Cr", "2a", 0, 0, 0], ["Cr", "16i", 0.1719, 0.3262, 0.1464], ["Fe", "2b", 0, 0, 0.5], ["B", "4e", 0, 0, 0.248], ["B", "8h", 0.1199, 0.6154, 0]], "relaxed_in": "r²SCAN", "before_relaxation": {"source": "a calculated one from the Materials Project", "space_group": "I4/m", "cell": {"a": 5.384, "c": 10.038}, "sites": [["Cr", "2a", 0, 0, 0], ["Cr", "16i", 0.1693, 0.3272, 0.1478], ["Fe", "2b", 0, 0, 0.5], ["B", "4e", 0, 0, 0.2488], ["B", "8h", 0.1236, 0.6157, 0]]}}, "values": {"formation_energy_eV_per_atom": -0.276, "energy_above_hull_meV_per_atom": 42, "cohesive_energy_eV_per_atom": 4.85, "band_gap_eV": 0.0, "states_at_fermi_level_per_eV_per_atom": 0.58, "unenhanced_sommerfeld_coefficient_mJ_per_K2_per_mol_of_atoms": 1.37, "density_g_per_cm3": 6.71, "volume_Å3_per_atom": 9.11, "magnetic_order": "antiferromagnetic", "kind_of_order_is_decided_in_this_method": true, "net_moment_μB_per_formula_unit": 0.0, "dimensions_of_bonding": 3, "is_polar": false, "nearest_neighbours_Å": {"B–B": 1.8, "Fe–B": 2.14, "Cr–B": 2.16}, "neighbours": {"Cr1": "6 B (4 at 2.18 and 2 at 2.48 Å) and 8 Cr at 2.47 Å [CrB₆ octahedron, uneven bonds]", "Cr2": "5 B at 2.16 to 2.27 Å, 10 Cr at 2.38 to 2.93 Å and 1 Fe at 2.48 Å", "Fe": "6 B (4 at 2.14 and 2 at 2.52 Å) and 8 Cr at 2.48 Å [FeB₆ octahedron, uneven bonds]", "B1": "9 Cr (4 at 2.24, 4 at 2.27 and 1 at 2.48 Å) and 1 Fe at 2.52 Å", "B2": "1 B at 1.80 Å, 1 Fe at 2.14 Å and 7 Cr (2 at 2.16, 4 at 2.17 and 1 at 2.18 Å)"}, "lowest_mixture_of_other_formulas": [{"formula": "CrB", "space_group": "I4_1/amd", "share_of_atoms": 0.75, "formation_energy_eV_per_atom": -0.424, "structure_is_from": "the Materials Project"}, {"formula": "Cr", "share_of_atoms": 0.188}, {"formula": "Fe", "share_of_atoms": 0.062}], "energy_above_that_mixture_meV_per_atom": 42}, "run_times": {"relaxation_and_ground_state": ["The learned potential PET-OMat, first guess at the structure, which DFT may not use (16 atoms): 11 s on 4 vCPUs (AMD EPYC).", "r²SCAN single point, 2 runs (16 atoms, 75 k-points, spin-polarised): 15 to 28 s each on 4 vCPUs (AMD EPYC).", "r²SCAN single point (16 atoms, 245 k-points, spin-polarised, light settings): 24 s on 16 vCPUs (AMD EPYC).", "r²SCAN relaxation (16 atoms, 245 k-points, spin-polarised, 6 steps): 4 s on one H100 GPU.", "r²SCAN single point (16 atoms, 300 k-points, light settings): 10 s on 4 vCPUs (AMD EPYC).", "r²SCAN single point, 82 runs (spin-polarised): from 8 s to 67 s (both of those: 16 atoms, 300 k-points, light settings) on 16 vCPUs (AMD EPYC), summing to 47 min.", "r²SCAN single point (16 atoms, 600 k-points, spin-polarised): 11 s on 16 vCPUs (AMD EPYC).", "r²SCAN relaxation, 4 runs (spin-polarised): from 15 s (16 atoms, 245 k-points, 6 steps) to 22 s (16 atoms, 245 k-points, 8 steps) on 16 vCPUs (AMD EPYC), summing to 78 s.", "r²SCAN single point with band energies (32 atoms, 300 k-points, bands at 128 k-points, spin-polarised): 66 s on 16 vCPUs (AMD EPYC).", "Together these used 13 vCPU-hours and 4 s of an H100."]}}